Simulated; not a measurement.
{"formula": "Y3Ag2Ge4", "space_group": "C2/m", "property": "electric field gradients and quadrupole couplings", "method": {"name": "r²SCAN", "program": "dft", "known_error": "In our tests on 74 crystals, 83 quadrupole couplings of various elements lay typically 10% from the measured ones, and within 25% four times in five, though small ones can be far off."}, "notes": ["The gradients are for atoms at rest. Vzz is the tensor's principal value of largest size. A coupling is the size of eQVzz/h, for the isotope's tabulated quadrupole moment Q (Stone, IAEA, INDC(NDS)-0833, 2021). A site's number counts its element's sites in the structure's order."], "caution": "Some of these results are doubtful; see the notes after them.", "values": {"sites": {"Y1": {"Vzz_1e21_V_per_m2": 0.96, "asymmetry": 0.33}, "Y2": {"Vzz_1e21_V_per_m2": -1.85, "asymmetry": 0.98}, "Ag": {"Vzz_1e21_V_per_m2": 10.9, "asymmetry": 0.03}, "Ge1": {"Vzz_1e21_V_per_m2": 7.42, "asymmetry": 0.26, "Vzz_axis": "towards a neighbouring Ge", "isotope": "73Ge", "quadrupole_coupling_size_MHz": 35.2, "highest_NQR_line_MHz": 5.83}, "Ge2": {"Vzz_1e21_V_per_m2": 10.8, "asymmetry": 0.5, "Vzz_axis": "along b", "isotope": "73Ge", "quadrupole_coupling_size_MHz": 51.2, "highest_NQR_line_MHz": 8.36}}}, "structure": {"cell": {"a": 10.808, "b": 4.389, "c": 8.343, "beta": 105.19}, "sites": [["Y", "2a", 0, 0, 0], ["Y", "4i", 0.3399, 0, 0.3263], ["Ag", "4i", 0.3801, 0, 0.7137], ["Ge", "4i", 0.0611, 0, 0.393], ["Ge", "4i", 0.2884, 0, 0.9586]], "relaxed_in": "r²SCAN", "starting_structure": "a guess, made by putting other elements into a structure that a learned potential had relaxed, and scaling its cell"}, "ground_state": {"method": "r²SCAN", "program": "dft", "energy_above_hull_meV_per_atom": 61, "magnetic_order": "none"}, "notes_on_the_results": {"notes": ["By Löwdin's projections, Ge1's p orbital along the axis of Vzz holds 0.95 electrons, and the two across it 1.20 each on average; Ge2's p orbital along the axis of Vzz holds 0.85 electrons, and the two across it 1.14 each on average. These counts move charge from anions to cations, so they compare only between sites with like neighbours, and to about 0.03 electron. In our tests such counts followed large changes of a gradient, but not always those of about 10%.", "At Y1, Y2 and Ag, a coarser mesh of k-points may change the gradient by up to a quarter, or by 0.04 × 10²¹ V/m² where it is small.", "Where the asymmetry is near 1, Vzz's sign and axis say little.", "The remaining notes are on the crystal's structure and ground state.", "Started from a learned potential's guess instead, DFT relaxes the crystal into another form, with space group C2/m and 20.96 Å³ per atom, which is 3 meV per atom lower."]}, "run_times": {"this_property": ["r²SCAN single point with electric field gradients, 2 runs (9 atoms): 26 s (960 k-points) and 67 s (2,304 k-points) on 16 vCPUs (Intel Xeon).", "r²SCAN single point (9 atoms, 480 k-points): 42 s on 16 vCPUs (Intel Xeon).", "Together these used 36 vCPU-minutes."]}}